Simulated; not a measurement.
{"formula": "Sc5Co4Au", "space_group": "P4/mmm", "property": "altermagnetism and spin splitting", "method": {"name": "r²SCAN", "program": "dft", "known_error": "Its classing of a given order agreed with a second analysis for all 137 antiferromagnets in our tests, so it is as sure as the calculated order and structure."}, "notes": ["The values leave out spin–orbit coupling.", "The remaining notes are on the crystal's structure and ground state.", "r²SCAN puts the magnetic metals Cr, Fe and Co too low in energy beside many of their compounds, so one that has been made can seem unstable, most of all where that element is among its competing phases.", "r²SCAN can give a metal moments that are too large, or that the real one lacks, and can choose the wrong order."], "caution": "The crystal's structure or ground state is in some doubt; see the notes after the results.", "structure": {"cell": {"a": 3.169, "c": 16.251}, "sites": [["Sc", "1a", 0, 0, 0], ["Sc", "2g", 0, 0, 0.1918], ["Sc", "2g", 0, 0, 0.3841], ["Co", "2h", 0.5, 0.5, 0.0968], ["Co", "2h", 0.5, 0.5, 0.2923], ["Au", "1d", 0.5, 0.5, 0.5]], "relaxed_in": "r²SCAN", "starting_structure": "a calculated one from the Open Quantum Materials Database"}, "values": {"is_altermagnet": false, "largest_spin_moment_within_a_sphere_μB": 1.29}, "ground_state": {"method": "r²SCAN", "program": "dft", "energy_above_hull_meV_per_atom": 4, "magnetic_order": "antiferromagnetic", "kind_of_order_is_decided_in_this_method": false}, "notes_on_the_results": {"notes": ["In the calculated order, spins are parallel out to 6.34 Å, and opposed in all of the Co2–Co2 pairs at 6.75 Å and in none of the Co1–Co2 pairs at 7.07 Å. An element's sites are numbered as they come in the structure. The real crystal's pattern can be another.", "It isn't an altermagnet, since a translation takes one spin's atoms to the other's, which makes the two spins' bands the same at every k-point. None of the orders that were searched is one.", "The remaining notes are on the crystal's structure and ground state.", "The magnetic order is undecided, since the lowest states are too close to rank with confidence.", "A further run with spin–orbit coupling ended with markedly other moments than the ground state's, which may or may not be the coupling's doing."]}}